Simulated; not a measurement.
{"formula": "Ba3YIrO6", "space_group": "R-3c", "property": "refractive index and optical absorption", "method": {"name": "r²SCAN by independent particles, moved to HSE06's gap, without excitons, local fields, phonons or spin–orbit coupling", "program": "dft", "known_error": "In our tests on 54 crystals with direct gaps over 1.2 eV, it missed the refractive index measured below the gap by 3% on average, while Abbe numbers were about a quarter too high, and absorption near the edge was often only half the measured."}, "notes": ["If p, d or f levels of Ir form a band edge, spin–orbit coupling mixes them, which can brighten a weak or forbidden transition, though not one that parity forbids, and can shrink the spread between polarisations.", "If this gap lies between the filled and the empty d levels of Ir, excitations within that shell can absorb light far below it.", "The onsets share the error of HSE06's gap. We have no test on such crystals, and in our tests on nine compounds of Pd, Pt or Ir without moments, none an oxide, fluoride or chloride, HSE06 missed the measured gap by 0.3 eV on average, either way.", "The remaining notes are on the crystal's structure and ground state.", "In our tests on compounds of Rh, Ir, Pd, Pt or Au with oxygen or a halogen, the gap in r²SCAN was typically 30 to 50% narrower than HSE06's, which may itself be too wide.", "With spin–orbit coupling a gap in r²SCAN is usually too narrow, so it needn't be nearer the real one than the gap without."], "caution": "Some of these results are doubtful; see the notes after them.", "structure": {"cell": {"a": 10.286, "c": 11.64}, "sites": [["Ba", "18e", 0.3675, 0, 0.25], ["Y", "6a", 0, 0, 0.25], ["Ir", "6b", 0, 0, 0], ["O", "36f", 0.0184, 0.1684, 0.3857]], "relaxed_in": "r²SCAN", "starting_structure": "a guess, made by putting other elements into another crystal's structure, and relaxing or resizing it with learned potentials"}, "values": {"refractive_index_at_long_wavelengths": 2.13, "electronic_permittivity": 4.56, "refractive_index_at_589_nm": 2.21, "refractive_index_at_589_nm_by_polarisation": {"across c": 2.16, "along c": 2.3}, "birefringence_at_long_wavelengths": 0.114, "birefringence_at_589_nm": 0.137, "abbe_number": 20, "onset_of_direct_absorption_at_1_per_μm_eV": 3.43, "onset_above_band_gap_eV": 0.0, "onset_of_direct_absorption_at_10_per_μm_eV": 3.57, "direct_absorption_at_589_nm_per_μm": 0, "efficiency_of_an_ideal_solar_cell_0.5_μm_thick_by_direct_absorption_percent": 1.6}, "ground_state": {"method": "r²SCAN", "program": "dft", "energy_above_hull_meV_per_atom": 0, "magnetic_order": "none"}, "notes_on_the_results": {"notes": ["Every transition is moved up by 0.99 eV, which makes the least direct gap 3.43 eV, as in HSE06. That is also its band gap.", "The transition across r²SCAN's least direct gap, at Γ, is weak: its Kane energy 2|p|²/m is 0.62 eV, as a mean over polarisations (0.00 across c and 1.9 along c). The first transition at that point whose mean Kane energy is 1 eV or more lies 2.42 eV higher.", "Some polarisation reaches 1 per μm at 3.43 eV, and at 3.52 eV all of them do, a spread of 0.09 eV. By axis, it is first reached at 3.52 eV across c and 3.43 eV along c.", "Up to 10 eV, the mean ε₂, smoothed, has peaks of 2.1 at 3.8 eV, 1.1 at 5.4 eV, 7.0 at 6.5 eV and 7.3 at 7.9 eV.", "Spin–orbit coupling, which is left out, narrows the least direct gap by 0.17 eV, and may move the onsets by as much."]}, "run_times": {"this_property": ["HSE06 single point with band energies (22 atoms, 32 k-points, bands at 3 k-points): 39 s on 16 vCPUs (AMD EPYC).", "r²SCAN single point with independent-particle optics, 2 runs (22 atoms, 54 k-points): 29 s (1 k-point for the optics, 83 empty bands) and 25 min (123 empty bands) on 4 vCPUs (AMD EPYC).", "Together these used 1.9 vCPU-hours."]}}